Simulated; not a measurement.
{"formula": "Sc2(SeO3)2(SeO4)", "space_group": "P2_1/c", "property": "phonon spectrum", "method": {"name": "harmonic phonons by finite displacements in r²SCAN", "program": "The DFT code for the forces and phonopy 4.13 for the interpolation, with our own scripts for the force constants and sums", "known_error": "In our tests of r²SCAN on insulators without moments, the highest optical frequency at Γ, without any longitudinal shift, was typically 1.3% from the measured one (91 crystals) and the entropy at 298 K 1.2% (62), with nine in ten within about 6 and 4%, but one soft polar mode was 30% too low."}, "notes": ["The force constants are from frozen waves at 8 distinct wavevectors, on a superlattice that is at least 13 Å across.", "The LO–TO splitting is from Born charges and ε∞ found by perturbation theory with r²SCAN.", "The optical frequencies at Γ are without the shift of the longitudinal modes.", "The sums over the modes are given whether or not the crystal survives to each temperature, and leave out anharmonicity and thermal expansion.", "An instability between the calculated wavevectors could be missed, as could a weak one to a uniform strain.", "The Debye temperature is that of a Debye spectrum with the same mean frequency, and can lie far from the usual one, which rests on the sound waves.", "The dispersion's lines are in the reciprocal axes of the conventional cell, and run from Γ up to the wave that doubles the primitive cell. A point with * is interpolated, which is least sure for the lowest branches, and can make a real mode imaginary. At ζ = 0 the longitudinal modes have their shift for that direction. Only the lowest and the highest modes are listed, and … stands for the rest.", "Wavevectors q are in the reciprocal axes of the conventional cell.", "The remaining notes are on the crystal's structure and ground state.", "The gap in r²SCAN is typically 20 to 30% too narrow, by our tests."], "values": {"has_imaginary_modes": false, "highest_frequency_cm-1": 975, "optical_frequencies_at_gamma_cm-1": [44, 47, 48, 49, 56, 61, 68, 76, 79, 80, 81, 82, 84, 85, 89, 91, 93, 96, 97, 101, 106, 109, 111, 112, 113, 117, 122, 127, 129, 137, 138, 140, 142, 142, 145, 147, 152, 155, 159, 159, 166, 166, 168, 170, 174, 179, 181, 183, 185, 186, 188, 193, 196, 196, 204, 210, 211, 211, 213, 221, 221, 228, 232, 232, 238, 247, 249, 250, 252, 266, 269, 271, 274, 276, 281, 285, 288, 288, 290, 292, 294, 298, 300, 300, 311, 315, 316, 317, 323, 324, 330, 330, 332, 337, 337, 339, 345, 348, 351, 351, 356, 360, 365, 367, 374, 377, 379, 385, 387, 392, 400, 402, 404, 407, 407, 416, 423, 426, 427, 432, 434, 456, 456, 468, 468, 474, 477, 478, 481, 506, 517, 522, 524, 533, 537, 537, 544, 648, 648, 649, 649, 718, 719, 720, 721, 744, 747, 776, 777, 781, 782, 824, 835, 849, 851, 861, 863, 866, 868, 870, 872, 873, 874, 877, 887, 890, 893, 895, 900, 909, 910, 914, 917, 919, 949, 955, 961], "highest_longitudinal_frequency_at_gamma_cm-1": 975, "frequencies_at_zone_boundary_cm-1": {"q = (0, 0, 1/2)": [29, 29, 34, 34, 48, 48, 61, 61, 64, 64, 69, 69, 74, 74, 78, 78, 92, 92, 94, 94, 99, 99, 101, 101, 109, 109, 114, 114, 127, 127, 129, 129, 132, 132, 140, 140, 144, 144, 151, 151, 157, 157, 162, 162, 167, 167, 176, 176, 179, 179, 183, 183, 186, 186, 196, 196, 200, 200, 207, 207, 211, 211, 218, 218, 229, 229, 235, 235, 245, 245, 256, 256, 271, 271, 274, 274, 278, 278, 286, 286, 288, 288, 295, 295, 303, 303, 308, 308, 317, 317, 321, 321, 328, 328, 331, 331, 338, 338, 345, 345, 351, 351, 357, 357, 365, 365, 377, 377, 382, 382, 389, 389, 402, 402, 403, 403, 406, 406, 423, 423, 428, 428, 431, 431, 460, 460, 464, 464, 476, 476, 484, 484, 519, 519, 523, 523, 535, 535, 542, 542, 648, 648, 649, 649, 719, 719, 720, 720, 746, 746, 776, 776, 782, 782, 830, 830, 858, 858, 865, 865, 869, 869, 870, 870, 873, 873, 887, 887, 896, 896, 897, 897, 909, 909, 918, 918, 946, 946, 961, 961], "q = (0, 1/2, 0)": [35, 35, 44, 44, 51, 51, 54, 54, 61, 61, 71, 71, 77, 77, 85, 85, 91, 91, 94, 94, 96, 96, 98, 98, 112, 112, 115, 115, 119, 119, 133, 133, 135, 135, 136, 136, 145, 145, 148, 148, 153, 153, 158, 158, 169, 169, 171, 171, 182, 182, 190, 190, 192, 192, 193, 193, 196, 196, 204, 204, 210, 210, 217, 217, 232, 232, 238, 238, 247, 247, 258, 258, 269, 269, 271, 271, 278, 278, 283, 283, 289, 289, 298, 298, 305, 305, 312, 312, 319, 319, 326, 326, 330, 330, 333, 333, 336, 336, 345, 345, 347, 347, 359, 359, 362, 362, 373, 373, 380, 380, 384, 384, 394, 394, 406, 406, 409, 409, 425, 425, 429, 429, 440, 440, 456, 456, 470, 470, 474, 474, 476, 476, 520, 520, 524, 524, 533, 533, 559, 559, 647, 647, 650, 650, 719, 719, 722, 722, 750, 750, 763, 763, 811, 811, 829, 829, 849, 849, 862, 862, 867, 867, 871, 871, 874, 874, 888, 888, 897, 897, 900, 900, 911, 911, 918, 918, 937, 937, 970, 970], "q = (0, 1/2, 1/2)": [41, 41, 49, 49, 50, 50, 52, 52, 63, 63, 73, 73, 81, 81, 84, 84, 86, 86, 93, 93, 97, 97, 105, 105, 109, 109, 111, 111, 123, 123, 127, 127, 132, 132, 141, 141, 142, 142, 146, 146, 157, 157, 165, 165, 168, 168, 170, 170, 179, 179, 186, 186, 192, 192, 193, 193, 201, 201, 202, 202, 212, 212, 213, 213, 233, 233, 236, 236, 248, 248, 256, 256, 265, 265, 273, 273, 279, 279, 286, 286, 292, 292, 292, 292, 303, 303, 309, 309, 319, 319, 327, 327, 332, 332, 334, 334, 339, 339, 340, 340, 354, 354, 355, 355, 361, 361, 377, 377, 384, 384, 384, 384, 395, 395, 402, 402, 408, 408, 424, 424, 429, 429, 440, 440, 461, 461, 464, 464, 474, 474, 477, 477, 521, 521, 524, 524, 538, 538, 553, 553, 647, 647, 650, 650, 719, 719, 721, 721, 750, 750, 762, 762, 812, 812, 819, 819, 858, 858, 859, 859, 869, 869, 870, 870, 876, 876, 891, 891, 891, 891, 903, 903, 913, 913, 916, 916, 936, 936, 969, 969], "q = (1/2, 0, 0)": [42, 50, 53, 53, 60, 66, 67, 68, 68, 73, 80, 82, 85, 87, 89, 94, 96, 97, 98, 101, 103, 104, 109, 109, 109, 114, 116, 116, 124, 126, 127, 132, 138, 139, 141, 144, 152, 155, 159, 159, 159, 162, 163, 164, 167, 171, 172, 173, 176, 178, 179, 186, 188, 191, 193, 198, 199, 204, 206, 207, 210, 216, 217, 223, 224, 225, 232, 234, 248, 249, 256, 258, 265, 266, 266, 268, 271, 280, 280, 281, 287, 292, 298, 298, 301, 303, 306, 308, 314, 317, 317, 319, 324, 328, 330, 333, 339, 341, 342, 343, 351, 355, 356, 364, 368, 369, 370, 372, 381, 382, 382, 384, 387, 392, 399, 403, 410, 417, 418, 420, 421, 422, 426, 428, 460, 460, 468, 470, 476, 478, 483, 488, 518, 518, 525, 526, 531, 533, 535, 536, 683, 683, 702, 703, 724, 727, 738, 758, 765, 766, 766, 783, 796, 800, 800, 806, 848, 848, 862, 863, 867, 869, 870, 870, 872, 874, 882, 887, 895, 895, 896, 901, 906, 922, 924, 925, 930, 933, 934, 939], "q = (1/2, 1/2, 1/2)": [50, 50, 62, 62, 69, 69, 70, 70, 74, 74, 79, 79, 83, 83, 91, 91, 92, 92, 99, 99, 103, 103, 112, 112, 114, 114, 120, 120, 124, 124, 127, 127, 138, 138, 145, 145, 150, 150, 157, 157, 159, 159, 162, 162, 165, 165, 177, 177, 178, 178, 183, 183, 187, 187, 200, 200, 201, 201, 204, 204, 212, 212, 213, 213, 222, 222, 232, 232, 254, 254, 256, 256, 264, 264, 271, 271, 277, 277, 279, 279, 290, 290, 294, 294, 300, 300, 308, 308, 317, 317, 319, 319, 330, 330, 335, 335, 341, 341, 343, 343, 354, 354, 362, 362, 368, 368, 372, 372, 383, 383, 384, 384, 392, 392, 400, 400, 412, 412, 420, 420, 425, 425, 426, 426, 466, 466, 467, 467, 476, 476, 478, 478, 519, 519, 526, 526, 532, 532, 535, 535, 690, 690, 708, 708, 718, 718, 720, 720, 778, 778, 785, 785, 788, 788, 803, 803, 858, 858, 862, 862, 866, 866, 868, 868, 881, 881, 881, 881, 894, 894, 899, 899, 916, 916, 920, 920, 936, 936, 936, 936], "q = (1/2, 1/2, 0)": [51, 51, 53, 53, 62, 62, 66, 66, 74, 74, 80, 80, 86, 86, 93, 93, 94, 94, 98, 98, 105, 105, 109, 109, 115, 115, 119, 119, 123, 123, 134, 134, 136, 136, 145, 145, 148, 148, 154, 154, 160, 160, 162, 162, 165, 165, 174, 174, 183, 183, 185, 185, 186, 186, 193, 193, 199, 199, 207, 207, 210, 210, 219, 219, 224, 224, 234, 234, 254, 254, 256, 256, 264, 264, 270, 270, 275, 275, 280, 280, 287, 287, 291, 291, 300, 300, 309, 309, 318, 318, 319, 319, 326, 326, 337, 337, 338, 338, 346, 346, 353, 353, 363, 363, 367, 367, 373, 373, 377, 377, 389, 389, 394, 394, 398, 398, 414, 414, 421, 421, 422, 422, 428, 428, 457, 457, 471, 471, 477, 477, 479, 479, 518, 518, 526, 526, 533, 533, 535, 535, 690, 690, 709, 709, 716, 716, 722, 722, 778, 778, 784, 784, 788, 788, 809, 809, 848, 848, 864, 864, 866, 866, 870, 870, 881, 881, 883, 883, 893, 893, 899, 899, 912, 912, 926, 926, 934, 934, 937, 937], "q = (1/2, 0, 1/2)": [54, 54, 59, 59, 64, 64, 68, 68, 71, 71, 80, 80, 83, 83, 89, 89, 94, 94, 101, 101, 107, 107, 108, 108, 113, 113, 119, 119, 123, 123, 129, 129, 139, 139, 143, 143, 155, 155, 158, 158, 161, 161, 166, 166, 168, 168, 174, 174, 178, 178, 182, 182, 188, 188, 192, 192, 197, 197, 208, 208, 212, 212, 220, 220, 223, 223, 233, 233, 249, 249, 255, 255, 263, 263, 269, 269, 280, 280, 286, 286, 290, 290, 298, 298, 301, 301, 307, 307, 315, 315, 319, 319, 323, 323, 335, 335, 336, 336, 344, 344, 352, 352, 360, 360, 365, 365, 374, 374, 383, 383, 385, 385, 390, 390, 400, 400, 412, 412, 418, 418, 422, 422, 426, 426, 466, 466, 467, 467, 479, 479, 483, 483, 518, 518, 526, 526, 532, 532, 536, 536, 683, 683, 702, 702, 724, 724, 751, 751, 766, 766, 771, 771, 796, 796, 803, 803, 857, 857, 865, 865, 868, 868, 870, 870, 872, 872, 885, 885, 889, 889, 902, 902, 910, 910, 925, 925, 934, 934, 936, 936]}, "dispersion_cm-1": {"(ζ, 0, 0)": {"ζ = 0": [0, 0, 0, 44, 47, 48, 49, 56, 61, 68, 76, 79, 80, 81, 82, 84, 85, "…", 919, 926, 949, 955, 961], "ζ = 1/4*": [26, 39, 50, 50, 57, 60, 61, 67, 70, 73, 73, 77, 80, 81, 87, "…", 921, 926, 940, 947, 953], "ζ = 1/2": [42, 50, 53, 53, 60, 66, 67, 68, 68, 73, 80, 82, 85, 87, 89, "…", 925, 930, 933, 934, 939]}, "(0, ζ, 0)": {"ζ = 0": [0, 0, 0, 44, 47, 48, 49, 56, 61, 68, 76, 79, 80, 81, 82, 84, 86, "…", 919, 929, 949, 961, 975], "ζ = 1/4*": [19, 24, 40, 42, 43, 49, 55, 63, 63, 66, 68, 69, 71, 82, 83, "…", 918, 932, 944, 965, 974], "ζ = 1/2": [35, 35, 44, 44, 51, 51, 54, 54, 61, 61, 71, 71, 77, 77, 85, 85, 91, 91, 94, 94, 96, 96, 98, 98, 112, 112, 115, 115, 119, 119, "…", 900, 900, 911, 911, 918, 918, 937, 937, 970, 970]}, "(0, 0, ζ)": {"ζ = 0": [0, 0, 0, 44, 47, 48, 49, 56, 61, 68, 76, 79, 80, 81, 82, 84, 85, "…", 919, 944, 949, 955, 967], "ζ = 1/4*": [15, 18, 28, 40, 45, 50, 51, 60, 62, 69, 70, 75, 76, 79, 80, "…", 919, 944, 948, 957, 965], "ζ = 1/2": [29, 29, 34, 34, 48, 48, 61, 61, 64, 64, 69, 69, 74, 74, 78, 78, 92, 92, 94, 94, 99, 99, 101, 101, 109, 109, 114, 114, 127, 127, "…", 897, 897, 909, 909, 918, 918, 946, 946, 961, 961]}}, "density_of_states": {"bin_width_cm-1": 50, "percent_of_modes": [2, 10, 10, 10, 7, 8, 9, 8, 5, 4, 4, 0, 0, 2, 3, 3, 2, 8, 4, 1]}, "mean_frequency_cm-1": 387, "mean_frequency_by_element_cm-1": {"Sc": 270, "Se": 288, "O": 440}, "debye_temperature_of_the_mean_frequency_K": 743, "widest_gap_cm-1": 78, "branch_groups": [{"branches": 124, "range_cm-1": [0, 440], "kinetic_energy_percent": {"O": 59, "Se": 23, "Sc": 18}}, {"branches": 8, "range_cm-1": [456, 488], "kinetic_energy_percent": {"O": 73, "Se": 17, "Sc": 10}}, {"branches": 8, "range_cm-1": [506, 569], "kinetic_energy_percent": {"O": 84, "Se": 13}}, {"branches": 40, "range_cm-1": [647, 975], "kinetic_energy_percent": {"O": 87, "Se": 13}}], "zero_point_energy_meV_per_atom": 72.0, "vibrational_free_energy_meV_per_atom": {"50 K": 72, "100 K": 70, "200 K": 59, "298 K": 42, "600 K": -47, "1000 K": -219}, "vibrational_entropy_J_per_K_mol_atoms": {"50 K": 1.8, "100 K": 5.9, "200 K": 13.9, "298 K": 20.5, "600 K": 35.0, "1000 K": 47.0}, "isochoric_heat_capacity_J_per_K_mol_atoms": {"50 K": 3.6, "100 K": 8.4, "200 K": 14.8, "298 K": 18.3, "600 K": 22.6, "1000 K": 24.0}, "isochoric_specific_heat_at_298_K_J_per_g_K": 0.565, "mean_on_site_force_constant_N_per_m": {"Sc": 229, "Se": 692, "O": 257}, "rms_displacement_along_one_axis_at_298_K_Å": {"Sc": 0.086, "Se": 0.089, "O": 0.125}, "rms_displacement_along_one_axis_at_0_K_Å": {"Sc": 0.043, "Se": 0.039, "O": 0.066}, "rms_displacement_by_axis_at_298_K_Å": {"Sc": {"a": 0.075, "b": 0.082, "c": 0.098}, "Se": {"a": 0.085, "b": 0.087, "c": 0.094}, "O": {"a": 0.11, "b": 0.122, "c": 0.138}}}, "structure": {"cell": {"a": 6.555, "b": 10.881, "c": 12.775, "beta": 104.01}, "sites": [["Sc", "4e", 0.1991, 0.1602, 0.409], ["Sc", "4e", 0.2688, 0.7093, 0.5368], ["Se", "4e", 0.1397, 0.6478, 0.7794], ["Se", "4e", 0.2869, 0.1039, 0.0454], ["Se", "4e", 0.3207, 0.5304, 0.1491], ["O", "4e", 0.0701, 0.1954, 0.0011], ["O", "4e", 0.0808, 0.2208, 0.7714], ["O", "4e", 0.0896, 0.5089, 0.815], ["O", "4e", 0.1236, 0.6305, 0.0864], ["O", "4e", 0.2294, 0.5282, 0.4784], ["O", "4e", 0.2734, 0.725, 0.8833], ["O", "4e", 0.2901, 0.6357, 0.6934], ["O", "4e", 0.3121, 0.0743, 0.5531], ["O", "4e", 0.4124, 0.1808, 0.9611], ["O", "4e", 0.4913, 0.1319, 0.3688]], "relaxed_in": "r²SCAN", "starting_structure": "a measured one from the Crystallography Open Database"}, "ground_state": {"method": "r²SCAN", "program": "dft", "energy_above_hull_meV_per_atom": 0, "magnetic_order": "none"}, "notes_on_the_results": {"notes": ["The zone's boundary is listed only where a wave doubles the cell. The softest mode there has 49% of its kinetic energy on Se, 33% on O and 18% on Sc, and moves the atoms mostly along a."]}, "run_times": {"this_property": ["r²SCAN single point, 409 runs: from 14 s (60 atoms, 16 k-points) to 2.2 min (120 atoms, 8 k-points) on 16 vCPUs, summing to 5.6 h.", "r²SCAN DFPT permittivity and Born charges with their ground state (60 atoms, 16 k-points, further k-points of its own for the field's response): 43 s on 16 vCPUs (AMD EPYC).", "phonopy, phonon spectrum and thermal properties from given force constants (60 atoms): 52 s on 4 vCPUs (Intel Xeon).", "phonopy, phonon density of states from given force constants (60 atoms): 6 s on 4 vCPUs (Intel Xeon).", "phonopy, phonon dispersion from given force constants (60 atoms): 5 s on 4 vCPUs (Intel Xeon).", "Together these used 90 vCPU-hours."]}}